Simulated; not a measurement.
{"formula": "Mg6PtCu5", "space_group": "Cmmm", "property": "relaxed structure and formation energy", "method": {"name": "r²SCAN", "program": "dft", "known_error": "On alloys and other crystals with few anions or none in our tests, it missed measured formation enthalpies by 0.05 eV per atom and volumes by 1.5% on average. Its competing phases and elements may have used any of our builds. Put on one zero, their energies agreed within 0.13 meV per atom in nine of ten, but about one magnetic run in fifty ended in another state."}, "notes": ["The values with spin–orbit coupling rest on a further run, with no atom moved. All the others leave it out.", "The hull is built from a list of measured and predicted phases of these elements, in the same method. Most of those were relaxed by a learned potential and then loosely by DFT, which in a few left the potential's cell as it was.", "In our tests the cohesive energies of 22 transition metals missed by 0.4 eV per atom on average, and a compound carries its elements' errors in proportion.", "The states at the Fermi level are averaged over about 0.1 eV.", "A label such as Mg1 counts that element's sites, in the structure's order.", "The formation energy is relative to hcp Mg, fcc Pt and fcc Cu.", "Our list of phases has no other structure of this formula, so none was compared."], "values": {"formation_energy_eV_per_atom": -0.213, "energy_above_hull_meV_per_atom": 75, "cohesive_energy_eV_per_atom": 3.16, "band_gap_eV": 0.0, "states_at_fermi_level_per_eV_per_atom": 0.3, "unenhanced_sommerfeld_coefficient_mJ_per_K2_per_mol_of_atoms": 0.7, "density_g_per_cm3": 5.98, "volume_Å3_per_atom": 15.25, "magnetic_order": "none", "formation_energy_with_spin_orbit_eV_per_atom": -0.206, "band_gap_with_spin_orbit_eV": 0.0, "states_at_fermi_level_with_spin_orbit_per_eV_per_atom": 0.3, "dimensions_of_bonding": 3, "is_polar": false, "nearest_neighbours_Å": {"Mg–Cu": 2.7, "Mg–Pt": 2.7}, "neighbours": {"Mg1": "6 Cu (4 at 2.70 and 2 at 2.71 Å), 2 Pt at 2.70 Å and 6 Mg (1 at 3.11, 1 at 3.12 and 4 at 3.13 Å)", "Mg2": "7 Cu (2 at 2.70, 4 at 2.71 and 1 at 2.72 Å), 1 Pt at 2.70 Å and 6 Mg (1 at 3.11, 1 at 3.12 and 4 at 3.13 Å)", "Pt": "8 Mg at 2.70 Å and 6 Cu at 3.12 Å", "Cu1": "8 Mg (4 at 2.70 and 4 at 2.71 Å), 2 Pt at 3.12 Å and 4 Cu at 3.13 Å", "Cu2": "8 Mg (6 at 2.70 and 2 at 2.72 Å), 4 Cu (2 at 3.12 and 2 at 3.14 Å) and 2 Pt at 3.12 Å", "Cu3": "8 Mg at 2.71 Å and 6 Cu (4 at 3.12 and 2 at 3.13 Å)"}, "lowest_mixture_of_other_formulas": [{"formula": "MgCu2", "space_group": "Fd-3m", "share_of_atoms": 0.583, "formation_energy_eV_per_atom": -0.126, "structure_is_from": "the Materials Project"}, {"formula": "Mg3Pt", "space_group": "P6_3cm", "share_of_atoms": 0.333, "formation_energy_eV_per_atom": -0.62, "structure_is_from": "the Materials Project"}, {"formula": "Mg2Cu", "space_group": "Fddd", "share_of_atoms": 0.083, "formation_energy_eV_per_atom": -0.095, "structure_is_from": "the Materials Project"}], "energy_above_that_mixture_meV_per_atom": 75}, "structure": {"cell": {"a": 4.42, "b": 13.287, "c": 6.231}, "sites": [["Mg", "4k", 0, 0, 0.2502], ["Mg", "8n", 0, 0.3335, 0.2494], ["Pt", "2b", 0.5, 0, 0], ["Cu", "2c", 0.5, 0, 0.5], ["Cu", "4i", 0, 0.1659, 0], ["Cu", "4j", 0, 0.1672, 0.5]], "relaxed_in": "r²SCAN", "before_relaxation": {"source": "a calculated one from the Alexandria database", "space_group": "P2/m", "cell": {"a": 4.415, "b": 6.435, "c": 6.941, "beta": 107.24}, "sites": [["Mg", "2i", 0, 0.25, 0], ["Mg", "4o", 0.3369, 0.2493, 0.667], ["Pt", "1d", 0.5, 0, 0], ["Cu", "1e", 0.5, 0.5, 0], ["Cu", "2m", 0.1611, 0, 0.3329], ["Cu", "2n", 0.1627, 0.5, 0.3367]]}}, "notes_on_the_results": {"notes": ["DFT reaches this structure both by itself and after a learned potential has taken the relaxation's first steps. No distortion of lower symmetry was looked for, except any that an order of spins or orbitals brings, so the crystal may be unstable against one.", "The crystal's relaxation began in space group P2/m with 12 atoms in the primitive cell, and ended within 0.03 Å of the higher symmetry of space group Cmmm.", "No lower state came from starting with parallel spins."]}, "run_times": {"relaxation_and_ground_state": ["The learned potential PET-MAD, first guess at the structure, which DFT may not use (12 atoms): 11 s on 4 vCPUs (AMD EPYC).", "r²SCAN single point, 3 runs (12 atoms): from 22 s (60 k-points, spin-polarised) to 23 s (200 k-points, light settings) on 4 vCPUs (Intel Xeon), summing to 67 s.", "r²SCAN single point, 2 runs (12 atoms, 200 k-points, spin-polarised, light settings): 11 to 14 s each on 16 vCPUs (Intel Xeon).", "r²SCAN relaxation, 3 runs (12 atoms): from 9 s (72 k-points, 6 steps) to 28 s (480 k-points, 5 steps) on 16 vCPUs (Intel Xeon), summing to 57 s.", "r²SCAN single point with band energies (12 atoms, 270 k-points, bands at 340 k-points): 18 s on 16 vCPUs (Intel Xeon).", "r²SCAN single point with density of states (12 atoms, 96 k-points, 768-point k-mesh for the density of states): 11 s on 16 vCPUs (Intel Xeon).", "r²SCAN+SOC single point with density of states (12 atoms, 96 k-points, 768-point k-mesh for the density of states): 75 s on 16 vCPUs (Intel Xeon).", "Together these used 55 vCPU-minutes."]}}